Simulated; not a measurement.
{"formula": "Zr3Ir2PdAl3", "space_group": "P-62m", "property": "relaxed structure and formation energy", "method": {"name": "r²SCAN", "program": "dft", "known_error": "On alloys and other crystals with few anions or none in our tests, it missed measured formation enthalpies by 0.05 eV per atom and volumes by 1.5% on average. Its competing phases and elements may have used any of our builds. Put on one zero, their energies agreed within 0.13 meV per atom in nine of ten, but about one magnetic run in fifty ended in another state."}, "notes": ["A learned potential took the relaxation's first steps, and DFT finished it. No distortion of lower symmetry was looked for, except any that an order of spins or orbitals brings, so the crystal may be unstable against one.", "The values with spin–orbit coupling rest on a further run, with no atom moved. All the others leave it out.", "The hull is built from a list of measured and predicted phases of these elements, in the same method. Most of those were relaxed by a learned potential and then loosely by DFT, which in a few left the potential's cell as it was.", "In our tests the cohesive energies of 22 transition metals missed by 0.4 eV per atom on average, and a compound carries its elements' errors in proportion.", "The states at the Fermi level are averaged over about 0.1 eV.", "The formation energy is relative to ω-Zr (lower in r²SCAN than its usual form), fcc Ir, fcc Pd (ferromagnetic in r²SCAN, unlike the real metal; the moments lower that metal by about 10 meV per Pd atom) and fcc Al.", "Our list of phases has no other structure of this formula, so none was compared."], "structure": {"cell": {"a": 7.218, "c": 3.472}, "sites": [["Zr", "3f", 0.4076, 0, 0], ["Ir", "2d", "1/3", "2/3", 0.5], ["Pd", "1a", 0, 0, 0], ["Al", "3g", 0.7398, 0, 0.5]], "relaxed_in": "r²SCAN", "before_relaxation": {"source": "a calculated one from the Open Quantum Materials Database", "space_group": "P-62m", "cell": {"a": 7.254, "c": 3.482}, "sites": [["Zr", "3f", 0.4056, 0, 0], ["Ir", "2d", "1/3", "2/3", 0.5], ["Pd", "1a", 0, 0, 0], ["Al", "3g", 0.7364, 0, 0.5]]}}, "values": {"formation_energy_eV_per_atom": -0.957, "energy_above_hull_meV_per_atom": 10, "cohesive_energy_eV_per_atom": 6.09, "band_gap_eV": 0.0, "states_at_fermi_level_per_eV_per_atom": 0.41, "unenhanced_sommerfeld_coefficient_mJ_per_K2_per_mol_of_atoms": 0.98, "density_g_per_cm3": 8.96, "volume_Å3_per_atom": 17.4, "magnetic_order": "none", "formation_energy_with_spin_orbit_eV_per_atom": -0.957, "band_gap_with_spin_orbit_eV": 0.0, "states_at_fermi_level_with_spin_orbit_per_eV_per_atom": 0.44, "dimensions_of_bonding": 3, "is_polar": false, "nearest_neighbours_Å": {"Pd–Al": 2.56, "Ir–Al": 2.71, "Zr–Ir": 2.79}, "neighbours": {"Zr": "4 Ir at 2.79 Å, 1 Pd at 2.94 Å, 6 Al (2 at 2.96 and 4 at 3.11 Å) and 2 Zr at 3.47 Å", "Ir": "3 Al at 2.71 Å and 6 Zr at 2.79 Å", "Pd": "6 Al at 2.56 Å and 3 Zr at 2.94 Å", "Al": "2 Pd at 2.56 Å, 2 Ir at 2.71 Å and 6 Zr (2 at 2.96 and 4 at 3.11 Å)"}, "shortest_distances_of_other_pairs_Å": {"Al–Al": 3.25, "Ir–Ir": 3.47, "Pd–Pd": 3.47}, "lowest_mixture_of_other_formulas": [{"formula": "Zr6Ir5Al7", "space_group": "P6_3/mcm", "share_of_atoms": 0.765, "formation_energy_eV_per_atom": -1.01, "structure_is_by_analogy": true}, {"formula": "Pd2ZrAl", "space_group": "P6_3/mmc", "share_of_atoms": 0.144, "formation_energy_eV_per_atom": -0.855, "structure_is_from": "OQMD"}, {"formula": "Zr4IrPd3", "space_group": "Pm", "share_of_atoms": 0.078, "formation_energy_eV_per_atom": -0.776, "structure_is_by_analogy": true}, {"formula": "ZrPd3", "space_group": "P6_3/mmc", "share_of_atoms": 0.013, "formation_energy_eV_per_atom": -0.847, "structure_is_from": "the Materials Project"}], "energy_above_that_mixture_meV_per_atom": 10}, "notes_on_the_results": {"notes": ["No lower state came from starting with parallel or opposed spins."]}, "run_times": {"relaxation_and_ground_state": ["The learned potential PET-MAD, first guess at the structure, which DFT may not use (9 atoms): 9 s on 4 vCPUs (AMD EPYC).", "r²SCAN single point, 10 runs: from 8 s (9 atoms, 250 k-points, light settings) to 30 s (18 atoms, 5×5×5 k-mesh, spin-polarised, light settings) on 4 vCPUs (AMD EPYC), summing to 2.9 min.", "r²SCAN single point (18 atoms, 180 k-points, spin-polarised, light settings): 25 s on 16 vCPUs (AMD EPYC).", "r²SCAN relaxation (9 atoms, 275 k-points, 7 steps): 21 s on 4 vCPUs (AMD EPYC).", "r²SCAN relaxation (9 atoms, 686 k-points, 6 steps): 15 s on 16 vCPUs (AMD EPYC).", "r²SCAN single point with band energies (9 atoms, 396 k-points, bands at 140 k-points): 11 s on 16 vCPUs (AMD EPYC).", "r²SCAN single point with density of states (9 atoms, 144 k-points, 1,152-point k-mesh for the density of states): 17 s on 4 vCPUs (AMD EPYC).", "r²SCAN+SOC single point with density of states (9 atoms, 144 k-points, 1,152-point k-mesh for the density of states): 20 s on 16 vCPUs (AMD EPYC).", "Together these used 34 vCPU-minutes."]}}